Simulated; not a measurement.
{"fragment": "cyclo[CH2CH2CH2CH2CH2CH2CHCH]", "formula": "C8H14", "face": "Ir(111)", "about": "Part of a network of reactions for the thermal atomic layer deposition of Ir on itself. The slab was cut from the crystal at rev-vdW-DF2's lattice (a = 3.859 Å), and is 11.1 Å thick, with its lowest 67% of atoms held. In rev-vdW-DF2's tests of this slab with Cl, CO and an adatom, a finer k-mesh than the energies' moved an energy of adsorption by up to 0.02 eV (1.0%), a wider cell (where the site was the same) by 0.05 eV (2.3%), and more held layers by 0.06 eV (2.9%), where the percentages are of those energies' mean size.", "method": "Plane-wave PAW DFT. rev-vdW-DF2 made the structures and vibrations, from starts that learned potentials proposed, and r²SCAN+rVV10, optB88-vdW and RPBE are single points on those structures. optB88-vdW is close kin to rev-vdW-DF2, so their agreement shows little, and RPBE has no dispersion, so it binds large fragments too weakly. A star marks what is adsorbed. Each fragment is alone in its cell on a clean face, where a film that grows is crowded and rough. Energies are electronic, with no zero-point energy unless they say so. The slab is Ir96, with its lowest 64 atoms held, in a cell of 1.03 nm² by 30 Å, with a dipole correction. Its k-mesh is 2×2 shifted for structures and 3×3 shifted for energies, which are extrapolated from a Gaussian smearing of 0.2 eV. Each energy had a search for lower electronic states. rev-vdW-DF2's also tested for a magnet, and the other methods have spin only where it found one. Free molecules and solids were relaxed in rev-vdW-DF2 too, in cells and meshes of their own, and each method has one cutoff for them and the slab. Atoms count as bonded within 1.22 times the sum of their covalent radii plus 0.1 Å, and hollows of different stacking aren't told apart. Wavenumbers are with the slab held still, so by the reduced mass the stretch of a bond to one of its atoms is too low, by up to about half where that atom is much the lighter.", "search": "The learned potential PET-MAD relaxed 64 starts, which were made by docking it at random sites. It then tried 32 changes to the lowest. Another learned potential relaxed 96 more starts. DFT relaxed 4 of the proposed structures.", "known_errors": ["Against 9 binding energies of H, O and small molecules on Ru, Rh and Ir, derived from measurements, the mean absolute error was 0.33 eV (29% of the mean size) in rev-vdW-DF2, 0.49 (43%) in r²SCAN+rVV10, 0.33 (29%) in optB88-vdW and 0.29 (25%) in RPBE. In rev-vdW-DF2, all of them were too strong. RPBE's error is mostly that of NH₃ and two alkanes, which it binds too weakly or not at all. In rev-vdW-DF2, 7 differences between them of over 0.2 eV (0.61 on average) were 25% off, and 100% had the right sign. So rev-vdW-DF2 missed our pass mark (0.2 eV and 25%, with differences under 50% off and 85% right in sign). Trends between faces are barely tested. No measured case had a halogen, a precursor or a large ligand, or was on Mo or a compound.", "A random 75 early fragments were searched again, about three times as hard and from another seed. In rev-vdW-DF2 that found a state over 0.1 eV lower (3% of a mean formation energy) in 6 of them, by at most 0.8 eV. The larger ones among them had had about 50 to 65 starts on PET-MAD, where later ones have 112."], "adsorption_energy_eV": {"reaction": "cyclo[CH2CH2CH2CH2CH2CH2CHCH](g) → cyclo[CH2CH2CH2CH2CH2CH2CHCH]*", "rev-vdW-DF2": -1.67, "r²SCAN+rVV10": -2.03, "optB88-vdW": -1.69, "RPBE": -0.27, "range": "1.76 eV, 124% of their mean size (0.36 eV without RPBE)", "signs": "agree"}, "formation_energy_eV": {"reaction": "8 CH4(g) → cyclo[CH2CH2CH2CH2CH2CH2CHCH]* + 9 H2(g)", "rev-vdW-DF2": 5.19, "r²SCAN+rVV10": 5.7, "optB88-vdW": 5.14, "RPBE": 7.79, "range": "2.65 eV, 45% of their mean size (0.56 eV without RPBE)", "signs": "agree"}, "desorption": {"about": "Whole, by detailed balance with an ideal gas, assuming that every collision sticks with no barrier, on 15 sites a nm². It may react sooner. The adsorbate's atoms vibrate harmonically on a rigid slab, with imaginary modes and those under 50 cm⁻¹ raised to that, which understates the entropy of what is loosely bound.", "°C": [200, 300, 400], "rev-vdW-DF2_zero_point_change_on_adsorbing_eV": 0.01, "free_energy_of_adsorption_at_10_Pa_eV": {"rev-vdW-DF2": [-0.28, 0.0, 0.28], "r²SCAN+rVV10": [-0.64, -0.36, -0.08], "optB88-vdW": [-0.3, -0.02, 0.26]}, "log10_rate_constant_per_s": {"rev-vdW-DF2": [0.9, 3.8, 5.9], "r²SCAN+rVV10": [-2.9, 0.7, 3.2], "optB88-vdW": [0.7, 3.7, 5.8], "range": [3.8, 3.1, 2.7]}, "unbound_at_this_structure_or_too_weakly_bound_for_a_rate_in": ["RPBE"]}, "in_rev-vdW-DF2": {"bonded": "C to 1 Ir (×2)", "bonds_to_the_slab_Å": {"C1–Ir(s)": [2.2], "C3–Ir(s)": [2.2]}, "own_bonds_Å": {"C1–C3": 1.43, "C3–C5": 1.51, "C5–C8": 1.54, "C8–C11": 1.54, "C11–C14": 1.54, "C14–C17": 1.54, "C1–C20": 1.51, "C17–C20": 1.54}, "bader_charge_e": 0.07, "bader_charges_e": {"C1": -0.08, "C3": -0.08, "C5": 0.04, "C8": 0.05, "C11": 0.04, "C14": 0.04, "C17": 0.05, "C20": 0.04}, "work_function_eV": {"clean": 5.75, "with_it": 4.58}, "d_band_centre_of_the_bonded_atoms_when_clean_eV": -2.13, "largest_move_of_a_slab_atom_Å": 0.3, "wavenumbers_cm-1": "46 50 53 133 138 141 185 231 266 291 355 419 447 510 523 582 729 751 804 830 851 866 902 933 962 970 993 1001 1047 1073 1103 1117 1146 1188 1205 1208 1238 1258 1276 1290 1318 1324 1332 1343 1347 1389 1414 1419 1430 1433 1441 1445 2804 2816 2913 2920 2924 2930 2945 2952 2961 2962 2968 2970 2977 2991", "poses_and_their_eV_above_it_on_the_structures_mesh": [["C to 1 Ir (×2)", 0.0], ["C to 1 Ir (×2)", 0.06], ["C to 1 Ir (×2)", 0.08]], "structure_Å": "C1 0.00 0.00 2.37; H2 -1.01 0.42 2.48; C3 0.10 -1.42 2.38; H4 -0.84 -1.98 2.49; C5 1.29 -2.16 2.95; H6 1.35 -3.16 2.46; H7 2.23 -1.65 2.71; C8 1.19 -2.39 4.47; H9 1.92 -3.17 4.73; H10 0.19 -2.81 4.71; C11 1.45 -1.16 5.35; H12 2.44 -0.74 5.09; H13 1.55 -1.52 6.38; C14 0.38 -0.05 5.31; H15 0.20 0.31 6.33; H16 -0.58 -0.48 4.98; C17 0.72 1.18 4.45; H18 1.58 1.71 4.90; H19 -0.13 1.88 4.47; C20 1.07 0.86 2.98; H21 1.16 1.83 2.44; H22 2.06 0.38 2.91; Ir(s) 0.18 -0.70 0.29"}, "run_times": ["a search for a fragment's poses with the learned potential PET-MAD (118 atoms): 314 s on 16 vCPUs (AMD EPYC).", "relaxations with a learned potential, and not DFT (118 atoms): 17 s on one shared H100.", "rev-vdW-DF2 relaxation of a slab, 5 runs (96 to 118 atoms): 58 to 302 s each on 16 vCPUs (AMD EPYC).", "rev-vdW-DF2 single point on a slab, with a search for lower electronic states, 3 runs (96 to 118 atoms): 37 to 456 s each on 16 vCPUs (AMD EPYC).", "r²SCAN+rVV10 single point on a slab, with a search for lower electronic states, 2 runs (96 to 118 atoms): 220 to 276 s each on 16 vCPUs (AMD EPYC).", "optB88-vdW single point on a slab, with a search for lower electronic states, 2 runs (96 to 118 atoms): 70 to 73 s each on 16 vCPUs (AMD EPYC).", "RPBE single point on a slab, with a search for lower electronic states, 2 runs (96 to 118 atoms): 52 to 59 s each on 16 vCPUs (AMD EPYC).", "rev-vdW-DF2 force constants of an adsorbate by finite differences in the DFT code, 4 runs (118 atoms): 583 to 809 s each on 16 vCPUs (AMD EPYC)."]}